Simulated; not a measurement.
{"formula": "MnSe2", "space_group": "P-3m1", "property": "orbital make-up of the electronic states", "method": {"name": "r²SCAN+rVV10, with Löwdin's projections of the states", "program": "our DFT code", "known_error": "In our tests on 61 crystals, our DFT code and VASP agreed within 0.05 eV on a centre and 1 point on a share nine times in ten, but another choice of orbitals often changes a share by 10 to 60% of itself, and typically moves a centre by 0.1 eV, or by 0.3 for an early metal's d and 0.7 for a metal's p."}, "notes": ["Our DFT code projects the states on free atoms' orbitals, made orthogonal by Löwdin's method, and our own script averages over energy, so counts and shares are approximate.", "A shell's centre is the mean energy of the middle 80% of its filled states, over all its element's atoms, and its marks are the means around their 10% and 90% points. Its count includes its share of the bonds, so a formally empty shell has one too.", "Energies are from the Fermi level, and states are counted down to −12 eV, or −17 for Se 4p. A shell may have gaps between its marks, so its centre is a mean and needn't be a level. Weight in a distant band can pull a mark far out, and the centre too.", "Densities of states are of both spins, and are converged to about 5%, except beside narrow peaks and in dips. Those at the Fermi level are averaged over about 0.1 eV, so beside a steep edge they take in its tail.", "The rest of the states lies in shells that aren't named, such as most elements' outer s, or in no orbital, as between the atoms. Most metals' empty p shells aren't projected on, so their neighbours' counts and shares take in part of that weight.", "These states are calculated without spin–orbit coupling, which would split Se 4p.", "The remaining notes are on the crystal's structure and ground state.", "Without a U, r²SCAN+rVV10 can turn an insulating sulfide or selenide with moments into a metal, as r²SCAN did GaV₄S₈ in our tests, though most such metals had no gap in HSE06 either.", "r²SCAN+rVV10 can give a metal moments that are too large, or that the real one lacks, and can choose the wrong order.", "r²SCAN's large moments on Mn made several metals' volumes over 5% too large in our tests."], "values": {"filled_shells": {"Mn 3d": {"electrons_per_atom": 5.3, "centre_eV": -3.64, "lower_mark_eV": -5.0, "upper_mark_eV": -2.1}, "Se 4p": {"electrons_per_atom": 4.5, "centre_eV": -3.24, "lower_mark_eV": -5.4, "upper_mark_eV": -1.1}}, "states_at_the_fermi_level_per_eV_per_atom": 0.28, "mean_states_per_eV_per_atom_in_ranges_from_the_fermi_level": {"−1.5 to 0 eV": 0.36, "−0.3 to 0 eV": 0.26, "0 to 0.3 eV": 0.27, "0 to 1.5 eV": 0.69}, "shares_at_the_fermi_level_percent": {"Se 4p": 73, "Mn 3d": 23, "the rest": 4}, "states_at_the_fermi_level_per_eV_per_atom_of_its_element": {"Mn 3d": 0.19, "Se 4p": 0.3}}, "structure": {"cell": {"a": 3.577, "c": 5.638}, "sites": [["Mn", "1a", 0, 0, 0], ["Se", "2d", "1/3", "2/3", 0.2456]], "relaxed_in": "r²SCAN+rVV10", "starting_structure": "a calculated one from the Open Quantum Materials Database"}, "ground_state": {"method": "r²SCAN+rVV10", "program": "our DFT code", "energy_above_hull_meV_per_atom": 0, "magnetic_order": "ferromagnetic"}, "notes_on_the_results": {"notes": ["Within 1.5 eV of the Fermi level the density of states, per eV and atom and averaged over about 0.1 eV, is highest (1.30) at +1.25 eV. Within 1.5 eV of the Fermi level it is lowest (0.23) at −0.30 eV."]}, "run_times": {"this_property": ["Our DFT code, r²SCAN+rVV10 single point with density of states (3 atoms, 847 k-points, 5,292-point k-mesh for the density of states, spin-polarised): 16 s on 16 vCPUs (AMD EPYC)."]}}